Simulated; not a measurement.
{"formula": "Ni3Si4", "space_group": "C2/m", "property": "relaxed structure and formation energy", "method": {"name": "r²SCAN", "program": "dft", "known_error": "On alloys and other crystals with few anions or none in our tests, it missed measured formation enthalpies by 0.05 eV per atom and volumes by 1.5% on average. Its competing phases and elements may have used any of our builds. Put on one zero, their energies agreed within 0.13 meV per atom in nine of ten, but about one magnetic run in fifty ended in another state."}, "notes": ["A learned potential took the relaxation's first steps, and DFT finished it. No distortion of lower symmetry was looked for, except any that an order of spins or orbitals brings, so the crystal may be unstable against one.", "The hull is built from a list of measured and predicted phases of these elements, in the same method. Most of those were relaxed by a learned potential and then loosely by DFT, which in a few left the potential's cell as it was.", "In our tests the cohesive energies of 22 transition metals missed by 0.4 eV per atom on average, and a compound carries its elements' errors in proportion.", "The states at the Fermi level are averaged over about 0.1 eV.", "A label such as Ni1 counts that element's sites, in the structure's order.", "The formation energy is relative to ferromagnetic fcc Ni and diamond Si.", "Our list of phases has no other structure of this formula, so none was compared."], "structure": {"cell": {"a": 10.769, "b": 3.615, "c": 4.636, "beta": 104.3}, "sites": [["Ni", "2a", 0, 0, 0], ["Ni", "4i", 0.2147, 0, 0.328], ["Si", "4i", 0.1784, 0, 0.8201], ["Si", "4i", 0.4325, 0, 0.6699]], "relaxed_in": "r²SCAN", "before_relaxation": {"source": "a calculated one from the Alexandria database", "space_group": "C2/m", "cell": {"a": 10.855, "b": 3.622, "c": 4.705, "beta": 104.21}, "sites": [["Ni", "2a", 0, 0, 0], ["Ni", "4i", 0.2149, 0, 0.3273], ["Si", "4i", 0.1779, 0, 0.8203], ["Si", "4i", 0.4332, 0, 0.6696]]}}, "values": {"formation_energy_eV_per_atom": -0.362, "energy_above_hull_meV_per_atom": 60, "cohesive_energy_eV_per_atom": 5.02, "band_gap_eV": 0.0, "states_at_fermi_level_per_eV_per_atom": 0.32, "unenhanced_sommerfeld_coefficient_mJ_per_K2_per_mol_of_atoms": 0.76, "density_g_per_cm3": 5.48, "volume_Å3_per_atom": 12.49, "magnetic_order": "none", "dimensions_of_bonding": 3, "is_polar": false, "nearest_neighbours_Å": {"Ni–Si": 2.28}, "neighbours": {"Ni1": "6 Si (2 at 2.28 and 4 at 2.36 Å) and 2 Ni at 2.43 Å", "Ni2": "7 Si at 2.29 to 2.49 Å and 3 Ni (2 at 2.41 and 1 at 2.43 Å)", "Si1": "5 Ni at 2.28 to 2.41 Å and 2 Si at 2.67 Å", "Si2": "5 Ni (2 at 2.36, 2 at 2.41 and 1 at 2.49 Å) and 1 Si at 2.39 Å"}, "lowest_mixture_of_other_formulas": [{"formula": "NiSi", "space_group": "Pnma", "share_of_atoms": 0.571, "formation_energy_eV_per_atom": -0.475, "structure_is_from": "the Materials Project"}, {"formula": "NiSi2", "space_group": "Fm-3m", "share_of_atoms": 0.429, "formation_energy_eV_per_atom": -0.351, "structure_is_from": "the Materials Project"}], "energy_above_that_mixture_meV_per_atom": 60}, "notes_on_the_results": {"notes": ["The relaxed crystal is itself among the listed phases, one built by analogy with a form of Ni₃Sn₄.", "No lower state came from starting with parallel spins."]}, "run_times": {"relaxation_and_ground_state": ["The learned potential PET-OMat, first guess at the structure, which DFT may not use (7 atoms): 6 s on 4 vCPUs (AMD EPYC).", "r²SCAN single point, 4 runs (7 atoms): from 8 s (420 k-points, light settings) to 15 s (420 k-points, spin-polarised, light settings) on 4 vCPUs (AMD EPYC), summing to 46 s.", "r²SCAN single point (7 atoms, 1,125 k-points): 7 s on 16 vCPUs (AMD EPYC).", "r²SCAN relaxation, 2 runs (7 atoms): 9 s (420 k-points, 6 steps) and 15 s (1,125 k-points, 4 steps) on 16 vCPUs (AMD EPYC).", "r²SCAN single point with band energies (7 atoms, 576 k-points, bands at 668 k-points): 10 s on 16 vCPUs (AMD EPYC).", "Together these used 14 vCPU-minutes."]}}